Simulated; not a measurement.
{"formula": "CaCuAl3", "space_group": "Pnma", "property": "electric field gradients and quadrupole couplings", "method": {"name": "r²SCAN", "program": "dft", "known_error": "In our tests on 74 crystals, 83 quadrupole couplings of various elements lay typically 10% from the measured ones, and within 25% four times in five, though small ones can be far off."}, "notes": ["The gradients are for atoms at rest. Vzz is the tensor's principal value of largest size. A coupling is the size of eQVzz/h, for the isotope's tabulated quadrupole moment Q (Stone, IAEA, INDC(NDS)-0833, 2021). A site's number counts its element's sites in the structure's order."], "caution": "Some of these results are doubtful; see the notes after them.", "values": {"sites": {"Ca": {"Vzz_1e21_V_per_m2": 1.5, "asymmetry": 0.42, "isotope": "43Ca", "quadrupole_coupling_size_MHz": 1.48, "highest_NQR_line_MHz": 0.312}, "Cu": {"Vzz_1e21_V_per_m2": 0.89, "asymmetry": 0.6, "Vzz_axis": "towards a neighbouring Al", "isotope": "63Cu", "quadrupole_coupling_size_MHz": 4.71, "highest_NQR_line_MHz": 2.49}, "Al1": {"Vzz_1e21_V_per_m2": -1.72, "asymmetry": 0.62, "isotope": "27Al", "quadrupole_coupling_size_MHz": 6.09, "highest_NQR_line_MHz": 1.72}, "Al2": {"Vzz_1e21_V_per_m2": -1.16, "asymmetry": 0.57, "isotope": "27Al", "quadrupole_coupling_size_MHz": 4.11, "highest_NQR_line_MHz": 1.17}, "Al3": {"Vzz_1e21_V_per_m2": -2.83, "asymmetry": 0.4, "isotope": "27Al", "quadrupole_coupling_size_MHz": 10.0, "highest_NQR_line_MHz": 2.92}}}, "structure": {"cell": {"a": 8.18, "b": 4.053, "c": 11.082}, "sites": [["Ca", "4c", 0.1809, 0.25, 0.0014], ["Cu", "4c", 0.1159, 0.25, 0.3657], ["Al", "4c", 0.0593, 0.25, 0.5893], ["Al", "4c", 0.3548, 0.25, 0.7225], ["Al", "4c", 0.3927, 0.25, 0.2784]], "relaxed_in": "r²SCAN", "starting_structure": "a calculated one from the Alexandria database"}, "ground_state": {"method": "r²SCAN", "program": "dft", "energy_above_hull_meV_per_atom": 23, "magnetic_order": "none"}, "notes_on_the_results": {"notes": ["At Cu, a coarser mesh of k-points changes the gradient by 10%.", "By Löwdin's projections, Cu's d orbitals hold 9.69 electrons, and dxy + dx²−y² − (dxz + dyz)/2 − dz² is +0.01, with z along the axis of Vzz. These counts move charge from anions to cations, so they compare only between sites with like neighbours, and to about 0.03 electron. A positive imbalance makes Vzz more positive, but uneven p orbitals, which aren't counted, often outweigh it.", "At Ca, Al1, Al2 and Al3, a coarser mesh of k-points may change the gradient by up to a quarter, or by 0.04 × 10²¹ V/m² where it is small."]}, "run_times": {"this_property": ["r²SCAN single point with electric field gradients, 2 runs (20 atoms): 15 s (270 k-points) and 39 s (520 k-points) on 16 vCPUs (Intel Xeon).", "r²SCAN single point (20 atoms, 270 k-points): 10 s on 16 vCPUs (AMD EPYC).", "Together these used 17 vCPU-minutes."]}}